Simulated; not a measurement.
{"formula": "K2Ag2SrCl6", "space_group": "C2/m", "property": "relaxed structure and formation energy", "method": {"name": "r²SCAN+rVV10", "program": "dft"}, "notes": ["A learned potential took the relaxation's first steps, and DFT finished it. No distortion of lower symmetry was looked for, except any that an order of spins or orbitals brings, so the crystal may be unstable against one.", "The hull is built from a list of measured and predicted phases of these elements, in the same method. Most of those were relaxed by a learned potential and then loosely by DFT, which in a few left the potential's cell as it was.", "In our tests the cohesive energies of 22 transition metals missed by 0.4 eV per atom on average, and a compound carries its elements' errors in proportion.", "A label such as Cl1 counts that element's sites, in the structure's order.", "The formation energy is relative to bcc K, fcc Ag, fcc Sr (ferromagnetic in r²SCAN+rVV10, unlike the real metal; the moments lower that metal by about 8 meV per Sr atom) and Cl₂ molecules.", "Our list of phases has no other structure of this formula, so none was compared.", "r²SCAN+rVV10 puts Cu's and Ag's filled d levels too high, so such a compound's gap is typically 1 to 2 eV too narrow, and can close."], "values": {"formation_energy_eV_per_atom": -1.797, "energy_above_hull_meV_per_atom": 85, "cohesive_energy_eV_per_atom": 3.43, "band_gap_eV": 3.43, "gap_is_direct": false, "least_direct_gap_eV": 3.5, "density_g_per_cm3": 3.07, "volume_Å3_per_atom": 29.23, "magnetic_order": "none", "dimensions_of_bonding": 3, "is_polar": false, "nearest_neighbours_Å": {"Ag–Cl": 2.44, "Sr–Cl": 2.86, "K–Cl": 3.07}, "neighbours": {"K": "5 Cl (1 at 3.07, 2 at 3.11 and 2 at 3.13 Å) [distorted KCl₅ square pyramid]", "Ag": "5 Cl (1 at 2.44, 2 at 2.57 and 2 at 3.28 Å) and 1 Ag at 2.81 Å", "Sr": "6 Cl at 2.86 Å [SrCl₆ octahedron, angles 84 to 96°]", "Cl1": "1 Ag at 2.44 Å, 1 Sr at 2.86 Å and 1 K at 3.07 Å", "Cl2": "2 Ag at 2.57 and 3.28 Å, 1 Sr at 2.86 Å and 2 K at 3.11 and 3.13 Å"}, "shortest_distances_of_other_pairs_Å": {"K–Ag": 3.89}, "lowest_mixture_of_other_formulas": [{"formula": "AgCl", "space_group": "Fm-3m", "share_of_atoms": 0.364, "formation_energy_eV_per_atom": -0.673, "structure_is_from": "the Materials Project"}, {"formula": "KSr2Cl5", "space_group": "P2_1/c", "share_of_atoms": 0.364, "formation_energy_eV_per_atom": -2.785, "structure_is_from": "the Materials Project"}, {"formula": "KCl", "space_group": "Fm-3m", "share_of_atoms": 0.273, "formation_energy_eV_per_atom": -2.288, "structure_is_from": "the Materials Project"}], "energy_above_that_mixture_meV_per_atom": 85}, "structure": {"cell": {"a": 13.668, "b": 7.446, "c": 7.128, "beta": 117.56}, "sites": [["K", "4i", 0.2412, 0, 0.6719], ["Ag", "4i", 0.4282, 0, 0.2819], ["Sr", "2a", 0, 0, 0], ["Cl", "4i", 0.2267, 0, 0.0884], ["Cl", "8j", 0.0731, 0.2586, 0.3349]], "relaxed_in": "r²SCAN+rVV10", "before_relaxation": {"source": "a calculated one from the Alexandria database", "space_group": "C2/m", "cell": {"a": 13.446, "b": 7.778, "c": 7.648, "beta": 118.34}, "sites": [["K", "4i", 0.2345, 0, 0.669], ["Ag", "4i", 0.44, 0, 0.2785], ["Sr", "2a", 0, 0, 0], ["Cl", "4i", 0.2316, 0, 0.0734], ["Cl", "8j", 0.0735, 0.2497, 0.3213]]}}, "notes_on_the_results": {"notes": ["Through its 5 Cl, Ag shares a face with 1 Ag, and corners with 5 Sr. Through its 6 Cl, Sr shares corners with 10 Ag. That count leaves out K.", "No moments survive from a start with parallel spins.", "The band gap is indirect, from the zone-boundary point k = (0, 0, 0.5) to Γ. The least direct gap lies at Γ. Here k is in the reciprocal axes of the conventional cell."], "on_the_method": {"known_error": "On compounds with a large volume per atom in our tests, it missed measured formation enthalpies by 0.06 eV per atom and volumes by 1.7% on average. Its competing phases and elements may have used any of our builds. Put on one zero, their energies agreed within 0.13 meV per atom in nine of ten, but about one magnetic run in fifty ended in another state."}}, "run_times": {"relaxation_and_ground_state": ["The learned potential PET-MAD, first guess at the structure, which DFT may not use (11 atoms): 15 s on 4 vCPUs (Intel Xeon).", "r²SCAN+rVV10 single point (11 atoms, 3×3×3 k-mesh, spin-polarised): 14 s on 4 vCPUs (Intel Xeon).", "r²SCAN+rVV10 single point (11 atoms, 135 k-points): 8 s on 16 vCPUs (Intel Xeon).", "r²SCAN+rVV10 relaxation (11 atoms, 3×3×3 k-mesh, 6 steps): 32 s on 16 vCPUs (Intel Xeon).", "r²SCAN+rVV10 single point with band energies (11 atoms, 30 k-points, bands at 76 k-points): 17 s on 16 vCPUs (Intel Xeon).", "r²SCAN+rVV10 single point with band energies (11 atoms, 30 k-points, bands at 21 k-points): 16 s on 4 vCPUs (Intel Xeon).", "Together these used 18 vCPU-minutes."]}}